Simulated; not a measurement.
{"formula": "MgFeScO4", "space_group": "Imma", "property": "phonon spectrum", "method": {"name": "harmonic phonons by finite displacements in r²SCAN+U", "program": "The DFT code for the forces and phonopy 4.13 for the interpolation, with our own scripts for the force constants and sums", "known_error": "In our tests of r²SCAN on magnetic insulators, mostly with a U, the highest optical frequency at Γ, without any longitudinal shift, was typically 1% from the measured one and at worst 35% (17 crystals), and the entropy, which lacks the spins' part, up to 22% too low (4)."}, "notes": ["The force constants are from frozen waves at 5 distinct wavevectors, on a superlattice that is at least 11 Å across.", "The LO–TO splitting is from Born charges and ε∞ found by perturbation theory with PBEsol+U, on the crystal as relaxed in PBEsol+U, with a U of 3.5 eV on Fe, so the longitudinal modes and the highest frequency are less sure than the rest.", "The optical frequencies at Γ are without the shift of the longitudinal modes.", "The sums over the modes are given whether or not the crystal survives to each temperature, and leave out anharmonicity, thermal expansion and the spins' part.", "An instability between the calculated wavevectors could be missed, as could a weak one to a uniform strain.", "The Debye temperature is that of a Debye spectrum with the same mean frequency, and can lie far from the usual one, which rests on the sound waves.", "The dispersion's lines are in the reciprocal axes of the conventional cell, and run from Γ up to the wave that doubles the primitive cell. A point with * is interpolated, which is least sure for the lowest branches, and can make a real mode imaginary. At ζ = 0 the longitudinal modes have their shift for that direction.", "Wavevectors q are in the reciprocal axes of the conventional cell.", "The remaining notes are on the crystal's structure and ground state.", "In our tests on oxides, the gap in r²SCAN with a U missed measured ones by 0.5 eV on average, and was about as often too wide as too narrow.", "r²SCAN+U can choose the wrong magnetic order, or give one to a crystal that really has none."], "structure": {"cell": {"a": 5.992, "b": 6.113, "c": 8.516}, "sites": [["Mg", "4c", 0.25, 0.25, 0.25], ["Fe", "4e", 0, 0.25, 0.6292], ["Sc", "4a", 0, 0, 0], ["O", "8h", 0, 0.0095, 0.2456], ["O", "8i", 0.2401, 0.25, 0.0045]], "relaxed_in": "r²SCAN+U (U = 2.5 eV on Fe)", "starting_structure": "a calculated one from the Alexandria database"}, "values": {"has_imaginary_modes": false, "highest_frequency_cm-1": 710, "optical_frequencies_at_gamma_cm-1": [151, 153, 173, 196, 208, 215, 220, 234, 240, 297, 298, 305, 326, 354, 363, 365, 367, 380, 381, 385, 393, 394, 422, 437, 441, 464, 474, 477, 481, 489, 491, 496, 504, 527, 536, 555, 597, 657, 701], "highest_longitudinal_frequency_at_gamma_cm-1": 705, "frequencies_at_zone_boundary_cm-1": {"q = (1/2, 0, 1/2)": [112, 117, 142, 154, 158, 186, 202, 216, 234, 246, 258, 271, 299, 321, 337, 347, 351, 356, 359, 360, 373, 384, 391, 392, 396, 410, 413, 447, 464, 465, 478, 482, 482, 485, 500, 501, 540, 590, 604, 637, 708, 709], "q = (0, 1/2, 1/2)": [123, 132, 135, 136, 162, 194, 204, 223, 233, 274, 286, 289, 293, 302, 308, 317, 351, 352, 352, 359, 380, 389, 396, 397, 404, 418, 420, 451, 454, 458, 462, 470, 476, 510, 513, 518, 529, 552, 651, 653, 690, 698], "q = (0, 0, 1)": [137, 148, 160, 169, 178, 207, 207, 215, 228, 247, 268, 280, 293, 304, 315, 322, 344, 362, 373, 381, 397, 398, 404, 406, 407, 413, 417, 426, 436, 440, 476, 486, 490, 493, 498, 504, 521, 593, 630, 657, 665, 703], "q = (1/2, 1/2, 0)": [146, 146, 155, 155, 196, 196, 216, 216, 242, 242, 279, 279, 294, 294, 335, 335, 348, 348, 374, 374, 382, 382, 392, 392, 420, 420, 423, 423, 440, 440, 480, 480, 483, 483, 514, 514, 546, 546, 662, 662, 674, 674]}, "dispersion_cm-1": {"(ζ, 0, 0)": {"ζ = 0": [0, 0, 0, 151, 153, 175, 196, 208, 215, 220, 234, 247, 297, 298, 305, 326, 354, 365, 367, 375, 380, 381, 385, 393, 422, 427, 437, 441, 464, 474, 477, 481, 489, 491, 504, 527, 536, 555, 597, 657, 701, 703], "ζ = 1/2*": [94, 122, 169, 173, 177, 181, 198, 203, 207, 232, 243, 279, 295, 331, 334, 346, 355, 356, 369, 369, 375, 380, 391, 392, 404, 412, 423, 440, 452, 455, 470, 475, 490, 491, 503, 504, 534, 592, 603, 650, 691, 710], "ζ = 1": [137, 148, 160, 169, 178, 207, 207, 215, 228, 247, 268, 280, 293, 304, 315, 322, 344, 362, 373, 381, 397, 398, 404, 406, 407, 413, 417, 426, 436, 440, 476, 486, 490, 493, 498, 504, 521, 593, 630, 657, 665, 703]}, "(0, ζ, 0)": {"ζ = 0": [0, 0, 0, 153, 153, 173, 196, 208, 216, 220, 234, 240, 297, 298, 305, 326, 354, 363, 367, 380, 381, 381, 393, 394, 422, 432, 441, 464, 465, 474, 477, 481, 489, 491, 496, 527, 536, 555, 597, 657, 691, 701], "ζ = 1/2*": [115, 134, 144, 172, 172, 196, 197, 226, 231, 238, 241, 280, 299, 299, 319, 350, 352, 354, 355, 368, 379, 387, 391, 399, 407, 413, 418, 432, 447, 470, 471, 478, 490, 507, 516, 517, 521, 547, 650, 668, 677, 688], "ζ = 1": [137, 148, 160, 169, 178, 207, 207, 215, 228, 247, 268, 280, 293, 304, 315, 322, 344, 362, 373, 381, 397, 398, 404, 406, 407, 413, 417, 426, 436, 440, 476, 486, 490, 493, 498, 504, 521, 593, 630, 657, 665, 703]}, "(0, 0, ζ)": {"ζ = 0": [0, 0, 0, 151, 153, 173, 196, 208, 215, 220, 235, 240, 298, 304, 305, 326, 354, 363, 365, 367, 381, 385, 393, 394, 422, 436, 437, 441, 464, 474, 477, 481, 490, 496, 504, 525, 536, 555, 597, 651, 701, 705], "ζ = 1/2*": [97, 98, 150, 163, 170, 181, 190, 195, 216, 222, 253, 261, 293, 296, 326, 341, 358, 369, 370, 373, 389, 396, 398, 401, 406, 408, 412, 452, 457, 462, 475, 478, 488, 490, 498, 504, 532, 598, 602, 645, 699, 700], "ζ = 1": [137, 148, 160, 169, 178, 207, 207, 215, 228, 247, 268, 280, 293, 304, 315, 322, 344, 362, 373, 381, 397, 398, 404, 406, 407, 413, 417, 426, 436, 440, 476, 486, 490, 493, 498, 504, 521, 593, 630, 657, 665, 703]}}, "density_of_states": {"bin_width_cm-1": 40, "percent_of_modes": [0, 0, 2, 5, 8, 8, 5, 6, 9, 14, 10, 9, 11, 3, 1, 1, 4, 4]}, "mean_frequency_cm-1": 379, "mean_frequency_by_element_cm-1": {"Mg": 331, "Fe": 264, "Sc": 296, "O": 440}, "debye_temperature_of_the_mean_frequency_K": 726, "widest_gap_cm-1": 0, "zero_point_energy_meV_per_atom": 70.4, "vibrational_free_energy_meV_per_atom": {"50 K": 70, "100 K": 70, "200 K": 64, "298 K": 51, "600 K": -24, "1000 K": -178}, "vibrational_entropy_J_per_K_mol_atoms": {"50 K": 0.4, "100 K": 2.5, "200 K": 9.2, "298 K": 15.8, "600 K": 30.7, "1000 K": 42.8}, "isochoric_heat_capacity_J_per_K_mol_atoms": {"50 K": 1.2, "100 K": 5.6, "200 K": 14.2, "298 K": 18.7, "600 K": 23.1, "1000 K": 24.2}, "isochoric_specific_heat_at_298_K_J_per_g_K": 0.694, "mean_on_site_force_constant_N_per_m": {"Mg": 174, "Fe": 291, "Sc": 280, "O": 200}, "rms_displacement_along_one_axis_at_298_K_Å": {"Mg": 0.071, "Fe": 0.062, "Sc": 0.064, "O": 0.07}, "rms_displacement_along_one_axis_at_0_K_Å": {"Mg": 0.049, "Fe": 0.038, "Sc": 0.04, "O": 0.053}, "rms_displacement_by_axis_at_298_K_Å": {"Mg": {"a": 0.069, "b": 0.075, "c": 0.07}, "Fe": {"a": 0.06, "b": 0.063, "c": 0.062}, "Sc": {"a": 0.069, "b": 0.057, "c": 0.065}, "O": {"a": 0.07, "b": 0.07, "c": 0.071}}}, "ground_state": {"method": "r²SCAN+U", "program": "dft", "energy_above_hull_meV_per_atom": 48, "magnetic_order": "antiferromagnetic"}, "notes_on_the_results": {"notes": ["The zone's boundary is listed only where a wave doubles the cell. The softest mode there has 37% of its kinetic energy on Sc, 29% on O and 26% on Fe. Sc moves furthest.", "The spectrum has no gap wider than 6 cm⁻¹.", "The forces are those of its calculated antiferromagnetic order at 0 K."]}, "run_times": {"this_property": ["r²SCAN+U single point, 65 runs (spin-polarised): from 19 s (28 atoms, 64 k-points) to 99 s (56 atoms, 32 k-points) on 16 vCPUs, summing to 54 min.", "PBEsol+U single point (28 atoms, 36 k-points, spin-polarised): 18 s on 4 vCPUs (AMD EPYC).", "PBEsol+U single point (28 atoms, 144 k-points, spin-polarised): 18 s on 16 vCPUs (AMD EPYC).", "PBEsol+U relaxation (28 atoms, 36 k-points, spin-polarised, 5 steps): 16 s on 16 vCPUs (AMD EPYC).", "PBEsol+U single point with band energies, 2 runs (28 atoms, 144 k-points, spin-polarised): 15 s (bands at 4 k-points) and 29 s (bands at 72 k-points) on 16 vCPUs (AMD EPYC).", "PBEsol+U DFPT permittivity and Born charges with their ground state (28 atoms, 72 k-points, further k-points of its own for the field's response, spin-polarised): 94 s on 16 vCPUs (AMD EPYC).", "phonopy, phonon spectrum and thermal properties from given force constants (14 atoms): 5 s on 4 vCPUs (AMD EPYC).", "phonopy, phonon density of states from given force constants (14 atoms): 3 s on 4 vCPUs (AMD EPYC).", "phonopy, phonon dispersion from given force constants (14 atoms): 2 s on 4 vCPUs (AMD EPYC).", "Together these used 15 vCPU-hours."]}}